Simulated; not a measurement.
{"formula": "SrLa2Te4", "space_group": "I-42d", "property": "second-order optical susceptibility", "method": {"name": "r²SCAN perturbation theory to third order, for the electrons at low frequency with the ions held, on the structure from r²SCAN+rVV10", "program": "The DFT code, with our own scripts for the figures over directions", "known_error": "In our tests on 17 crystals with gaps over 1.5 eV in r²SCAN, a main entry was typically 15% from the one measured with infrared light and at worst 3 times it, in NaNO₂, and small entries were far rougher."}, "notes": ["The response has local fields but no excitons, and keeps r²SCAN's own gap, which is about 1.6 eV on its k-mesh, though a mesh can miss the band edges.", "d is half of χ⁽²⁾, in Voigt's notation with x, y and z along a, b and c. Symmetry, and Kleinman's at low frequency, gives the entries that aren't listed, and all change sign in the inverted crystal.", "A powder's d is Kurtz and Perry's root mean square over orientations, which ignores phase matching. The largest d is a size, without its sign.", "Miller's ratio is the powder's d over the cube of the mean linear susceptibility.", "A direction in square brackets is a lattice vector's.", "The values leave out spin–orbit coupling.", "The remaining notes are on the crystal's structure and ground state.", "The gap in r²SCAN+rVV10 is typically 20 to 30% too narrow, by our tests.", "With spin–orbit coupling a gap in r²SCAN+rVV10 is usually too narrow, so it needn't be nearer the real one than the gap without."], "structure": {"cell": {"a": 9.743, "c": 9.747}, "sites": [["Sr", "4a", 0, 0, 0], ["La", "8d", 0.3722, 0.25, 0.125], ["Te", "16e", 0.0759, 0.1741, 0.3049]], "relaxed_in": "r²SCAN+rVV10", "starting_structure": "a calculated one, made by putting other elements into a structure from the Materials Project or the Crystallography Open Database and relaxing it with the learned potential PET-OMat"}, "values": {"powder_d_pm_per_V": 10.9, "largest_d_with_pump_and_harmonic_polarised_alike_pm_per_V": 14.9, "light_polarised_for_that_d": "along [111]", "d_pm_per_V": {"d14": 12.9}, "refractive_indices_for_light_polarised": {"across c": 3.055, "along c": 3.03}, "miller_ratio_pm_per_V": 0.019}, "ground_state": {"method": "r²SCAN+rVV10", "program": "dft", "energy_above_hull_meV_per_atom": 0, "magnetic_order": "none"}, "run_times": {"this_property": ["r²SCAN DFPT Raman tensors and χ⁽²⁾ with their ground state (14 atoms, 3×3×3 k-mesh, 5×5×5 k-mesh for the density and further k-points of its own for the field's response): 11 min on 16 vCPUs (Intel Xeon)."]}}